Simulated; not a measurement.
{"formula": "Sc3BiAsO", "space_group": "P2_1/m", "property": "relaxed structure and formation energy", "method": {"name": "r²SCAN", "program": "dft", "known_error": "On compounds other than oxides and halides in our tests, it missed measured formation enthalpies by 0.06 eV per atom and volumes by 1.6% on average. Its competing phases and elements may have used any of our builds. Put on one zero, their energies agreed within 0.13 meV per atom in nine of ten, but about one magnetic run in fifty ended in another state."}, "notes": ["A learned potential took the relaxation's first steps, and DFT finished it. No distortion of lower symmetry was looked for, except any that an order of spins or orbitals brings, so the crystal may be unstable against one.", "The values with spin–orbit coupling rest on a further run, with no atom moved. All the others leave it out.", "The hull is built from a list of measured and predicted phases of these elements, in the same method. Most of those were relaxed by a learned potential and then loosely by DFT, which in a few left the potential's cell as it was.", "In our tests the cohesive energies of 22 transition metals missed by 0.4 eV per atom on average, and a compound carries its elements' errors in proportion.", "Without spin–orbit coupling, which lowers free atoms of Tl, Pb, Bi and Po, the cohesive energy is too high.", "The states at the Fermi level are averaged over about 0.1 eV.", "A label such as Sc1 counts that element's sites, in the structure's order.", "Our list of phases has no other structure of this formula, so none was compared."], "structure": {"cell": {"a": 8.311, "b": 3.884, "c": 8.339, "beta": 101.19}, "sites": [["Sc", "2e", 0.0804, 0.25, 0.3527], ["Sc", "2e", 0.3471, 0.25, 0.9882], ["Sc", "2e", 0.6258, 0.25, 0.3396], ["Bi", "2e", 0.6704, 0.25, 0.7158], ["As", "2e", 0.1483, 0.25, 0.6794], ["O", "2e", 0.5914, 0.25, 0.0857]], "relaxed_in": "r²SCAN", "before_relaxation": {"source": "a calculated one from the Alexandria database", "space_group": "P2_1/m", "cell": {"a": 8.395, "b": 3.882, "c": 8.412, "beta": 101.16}, "sites": [["Sc", "2e", 0.08, 0.25, 0.3553], ["Sc", "2e", 0.3475, 0.25, 0.9888], ["Sc", "2e", 0.6289, 0.25, 0.3392], ["Bi", "2e", 0.6689, 0.25, 0.714], ["As", "2e", 0.1468, 0.25, 0.6812], ["O", "2e", 0.5922, 0.25, 0.0855]]}}, "values": {"formation_energy_eV_per_atom": -1.808, "energy_above_hull_meV_per_atom": 98, "cohesive_energy_eV_per_atom": 5.15, "band_gap_eV": 0.0, "states_at_fermi_level_per_eV_per_atom": 0.42, "unenhanced_sommerfeld_coefficient_mJ_per_K2_per_mol_of_atoms": 1.0, "density_g_per_cm3": 5.47, "volume_Å3_per_atom": 22.01, "magnetic_order": "none", "formation_energy_with_spin_orbit_eV_per_atom": -1.798, "band_gap_with_spin_orbit_eV": 0.0, "states_at_fermi_level_with_spin_orbit_per_eV_per_atom": 0.42, "dimensions_of_bonding": 3, "is_polar": false, "nearest_neighbours_Å": {"Sc–O": 2.03, "Sc–As": 2.67, "Sc–Bi": 2.97}, "neighbours": {"Sc1": "3 As (1 at 2.67 and 2 at 2.69 Å), 2 Bi at 2.97 Å and 2 Sc at 3.59 Å", "Sc2": "3 O (1 at 2.03 and 2 at 2.13 Å), 1 As at 2.78 Å, 2 Bi at 3.17 Å and 5 Sc (2 at 3.17, 1 at 3.36 and 2 at 3.40 Å)", "Sc3": "1 O at 2.08 Å, 2 As at 2.73 Å, 3 Bi (1 at 3.09 and 2 at 3.10 Å) and 3 Sc (1 at 3.36 and 2 at 3.40 Å)", "Bi": "7 Sc at 2.97 to 3.17 Å", "As": "6 Sc at 2.67 to 2.78 Å [AsSc₆ octahedron, angles 76 to 112°]", "O": "4 Sc (1 at 2.03, 1 at 2.08 and 2 at 2.13 Å)"}, "shortest_distances_of_other_pairs_Å": {"Bi–Bi": 3.88}, "lowest_mixture_of_other_formulas": [{"formula": "ScAs", "space_group": "Fm-3m", "share_of_atoms": 0.278, "formation_energy_eV_per_atom": -1.593, "structure_is_from": "the Materials Project"}, {"formula": "Sc2O3", "space_group": "Ia-3", "share_of_atoms": 0.278, "formation_energy_eV_per_atom": -3.857, "structure_is_from": "the Materials Project"}, {"formula": "ScBi", "space_group": "P6_3/mmc", "share_of_atoms": 0.222, "formation_energy_eV_per_atom": -0.85, "structure_is_from": "our own calculations"}, {"formula": "Sc5Bi2As", "space_group": "Pnma", "share_of_atoms": 0.222, "formation_energy_eV_per_atom": -0.915, "structure_is_by_analogy": true}], "energy_above_that_mixture_meV_per_atom": 98}, "notes_on_the_results": {"notes": ["Through its 3 As, Sc1 shares edges with 3 Sc, and corners with 9 Sc (Sc–As–Sc 87 to 171°). Through its 1 As and 3 O, Sc2 shares edges with 4 Sc, and corners with 6 Sc (Sc–O/As–Sc 110 to 156°). Through its 2 As and 1 O, Sc3 shares edges with 3 Sc, and corners with 7 Sc (Sc–O/As–Sc 87 to 171°). That count leaves out Bi.", "The formation energy is relative to hcp Sc (ferromagnetic in r²SCAN, unlike the real metal; the moments lower that metal by about 40 meV per Sc atom), rhombohedral Bi, black As (not its usual form) and O₂ molecules.", "No lower state came from starting with parallel or opposed spins."]}, "run_times": {"relaxation_and_ground_state": ["The learned potential PET-MAD, first guess at the structure, which DFT may not use (12 atoms): 17 s on 4 vCPUs (AMD EPYC).", "r²SCAN single point, 5 runs (12 atoms): from 22 s (36 k-points, spin-polarised) to 25 s (140 k-points, light settings) on 4 vCPUs (Intel Xeon), summing to 1.9 min.", "r²SCAN single point, 9 runs: from 8 s (12 atoms, 140 k-points, spin-polarised, light settings) to 60 s (24 atoms, 72 k-points, spin-polarised, light settings) on 16 vCPUs, summing to 3.1 min.", "r²SCAN relaxation (12 atoms, 150 k-points, 7 steps): 15 s on 16 vCPUs (AMD EPYC).", "r²SCAN single point with band energies (12 atoms, 150 k-points, bands at 253 k-points): 49 s on 16 vCPUs (AMD EPYC).", "r²SCAN single point with density of states (12 atoms, 80 k-points, 640-point k-mesh for the density of states): 12 s on 16 vCPUs (Intel Xeon).", "r²SCAN+SOC single point with density of states (12 atoms, 80 k-points, 640-point k-mesh for the density of states): 75 s on 16 vCPUs (Intel Xeon).", "Together these used 99 vCPU-minutes."]}}